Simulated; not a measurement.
{"material": "amorphous Zn₆₉Hf₂₆Si₅ oxide", "family": "amorphous oxide semiconductors", "design": {"base": "Zn", "second": "Hf", "second_percent": 26, "third": "Si", "third_percent": 5, "fourth": null, "fourth_percent": 0}, "nominal_atomic_percent": {"Hf": 11.26, "O": 56.71, "Si": 2.16, "Zn": 29.87}, "method": "One cell of this glass, which learned potentials quenched from the melt and DFT then relaxed. One cell's values scatter about the glass's. Springs kept the hot anions from pairing. So fast a quench leaves more disorder than a real glass has, and the composition may really crystallise or unmix. VASP then calculated the cells in r²SCAN+rVV10 at one k-point, without spin. A cell counts as relaxed if no force is over 0.15 eV/Å. A learned potential proposes how the ions follow a strain or a field, and directions in which it slides are pinned. That can leave one cell's modulus a fifth too high. The moduli are Voigt's averages, an upper bound. Neighbours are counted within 1.32 times the cation's usual distance to its three nearest anions, and their means are over the cations. The mean bond length averages each kind of bond's median. The formation energy is from the elements' crystals and molecules, whose runs had their own cutoff and k-meshes, with no correction. The electrons' responses are plain r²SCAN's. The spectrum is of independent electrons on a finer mesh, with the empty bands raised by HSE06's shift. Tauc's line is fitted where α is 30,000 to 200,000 per cm, and no gap is given where it ends well below the cells' lowest transitions. The index is at 633 nm, from ε∞ in a finite field, with that spectrum's dispersion.", "check_against_measurements": {"summary": "Against measurements on dense films and bulk glasses of oxides and oxynitrides, this method's mean error, and its root-mean-square error in a change, were: density 1% low and 5% (45 cases); Young's modulus 18% low and 21% (29 cases); index 1% high and 3% (34 cases); dielectric constant κ 3% low and 37% (76 cases); Tauc gap 13% low and 23% (31 cases, and 1 with no value). Over amorphous materials of all sorts, they were 1% high and 2% for 50 bond lengths, and 1% high and 13% for 53 coordination numbers. No formation energy or thermal conductivity was compared.", "properties": {"density": {"bar": "met", "least_change_taken_as_resolved": "12%"}, "Young's modulus": {"bar": "missed, with an error in a change of 21% (23% among films), against a bar of 11% and 64% for predicting no change", "least_change_taken_as_resolved": "26%"}, "refractive index": {"bar": "missed, with an error in a change of 4.1% among films, against a bar of 3.5% and 19% for predicting no change", "least_change_taken_as_resolved": "7%"}, "dielectric constant κ": {"bar": "missed, with an error in a change of 37% (45% among films), against a bar of 15% and 90% for predicting no change", "least_change_taken_as_resolved": "57%"}, "mean bond length": {"bar": "missed, with an error in a change of 2.7% among films, against a bar of 2% and 22% for predicting no change", "least_change_taken_as_resolved": "4%"}, "mean coordination number": {"bar": "missed, with an error in a change of 13% (15% among films), against a bar of 10% and 69% for predicting no change", "least_change_taken_as_resolved": "17%"}}}, "atoms_in_the_cell": {"Hf": 11, "O": 58, "Si": 3, "Zn": 30}, "density_g_per_cm3": 6.541, "youngs_modulus_gpa": 95.033, "mean_coordination": 4.682, "mean_bond_length_angstrom": 2.002, "formation_energy_ev_per_atom": -2.355, "static_dielectric_constant": 14.981, "refractive_index": 1.975, "bulk_modulus_gpa": 105.441, "shear_modulus_gpa": 35.203, "electronic_dielectric_constant": 3.775, "hse06_gap_between_levels_at_gamma_ev": 3.432, "failures": [], "structure_from_the_learned_potential": {"cubic_cell_side_angstrom": 10.807, "positions_angstrom": {"Hf": [[9.427, 1.998, 7.812], [8.204, 4.005, 4.67], [7.452, 4.519, 7.868], [4.462, 1.371, 7.373], [2.362, 7.03, 9.55], [2.618, 6.203, 6.441], [5.407, 9.152, 0.038], [1.887, 2.974, 9.851], [8.989, 9.525, 9.781], [10.534, 8.391, 1.569], [7.568, 7.201, 5.423]], "O": [[10.647, 10.522, 4.656], [6.013, 7.997, 4.227], [3.843, 3.411, 10.626], [1.428, 9.027, 2.724], [6.836, 0.064, 3.617], [8.267, 9.14, 5.444], [1.108, 1.937, 3.893], [3.423, 8.351, 6.625], [2.927, 2.759, 8.208], [10.746, 9.974, 0.185], [4.3, 2.175, 2.53], [8.303, 0.495, 7.018], [0.062, 2.917, 8.97], [6.496, 7.792, 7.111], [9.479, 6.651, 5.892], [1.829, 1.196, 10.665], [9.208, 1.778, 4.457], [10.532, 6.529, 2.265], [6.241, 8.033, 1.377], [10.461, 2.817, 1.014], [5.608, 3.364, 7.554], [3.395, 9.472, 0.976], [3.783, 9.886, 3.607], [8.042, 2.969, 8.961], [2.079, 4.54, 2.471], [2.136, 9.034, 8.95], [9.016, 9.186, 2.554], [5.59, 0.107, 0.933], [9.551, 8.761, 8.133], [8.584, 4.939, 0.49], [10.084, 4.377, 3.903], [5.572, 10.77, 6.337], [9.106, 7.889, 0.112], [0.251, 1.709, 6.417], [1.246, 6.772, 7.937], [6.438, 2.827, 4.818], [5.401, 4.927, 1.976], [1.401, 4.986, 10.261], [1.555, 7.006, 4.821], [4.309, 7.769, 9.832], [6.973, 5.239, 6.061], [4.02, 5.484, 5.147], [0.992, 9.316, 6.546], [6.658, 2.632, 0.502], [3.632, 2.38, 5.673], [7.717, 5.942, 3.772], [7.906, 3.479, 2.744], [6.401, 5.559, 9.421], [9.068, 0.772, 9.685], [6.976, 9.441, 9.526], [1.359, 7.545, 0.354], [2.973, 0.091, 7.37], [5.29, 1.021, 9.158], [1.421, 4.666, 6.127], [9.065, 5.641, 8.65], [3.69, 5.814, 8.216], [3.579, 7.371, 2.609], [8.814, 3.492, 6.61]], "Si": [[10.721, 1.338, 4.849], [3.056, 8.907, 2.468], [2.372, 9.413, 7.37]], "Zn": [[9.831, 9.723, 6.458], [7.046, 9.675, 7.267], [8.919, 5.498, 2.354], [8.529, 2.904, 1.055], [2.79, 5.945, 3.653], [1.956, 10.07, 10.588], [0.073, 5.678, 5.021], [4.445, 4.157, 8.874], [5.54, 6.696, 2.779], [7.095, 1.43, 9.728], [1.849, 2.886, 6.532], [10.165, 6.937, 7.663], [4.83, 1.723, 0.209], [0.407, 3.372, 2.728], [5.324, 7.036, 8.356], [6.065, 3.045, 2.793], [7.078, 9.017, 2.835], [3.029, 1.961, 3.934], [5.074, 3.972, 5.67], [3.729, 4.014, 1.669], [1.132, 5.753, 1.235], [4.796, 9.14, 5.296], [8.782, 10.516, 3.942], [10.627, 1.113, 0.181], [8.092, 6.498, 10.176], [7.013, 1.019, 5.361], [10.093, 4.495, 9.934], [1.082, 8.903, 4.653], [5.132, 0.31, 2.784], [6.465, 4.59, 0.372]]}}, "structure_relaxed_by_dft": {"cubic_cell_side_angstrom": 10.782, "positions_angstrom": {"Hf": [[9.4, 1.984, 7.81], [8.189, 3.991, 4.666], [7.431, 4.496, 7.853], [4.452, 1.376, 7.35], [2.349, 7.002, 9.529], [2.616, 6.202, 6.418], [5.4, 9.103, 0.044], [1.879, 2.971, 9.848], [8.976, 9.496, 9.755], [10.513, 8.378, 1.565], [7.53, 7.191, 5.41]], "O": [[10.631, 10.504, 4.632], [5.983, 7.994, 4.217], [3.828, 3.418, 10.608], [1.426, 9.026, 2.7], [6.821, 0.079, 3.61], [8.249, 9.112, 5.394], [1.11, 1.944, 3.892], [3.409, 8.339, 6.609], [2.91, 2.746, 8.198], [10.734, 9.942, 0.168], [4.28, 2.145, 2.499], [8.292, 0.469, 7.012], [0.063, 2.9, 8.952], [6.488, 7.762, 7.111], [9.433, 6.608, 5.85], [1.846, 1.201, 10.686], [9.182, 1.786, 4.462], [10.505, 6.527, 2.299], [6.26, 7.976, 1.358], [10.452, 2.82, 0.998], [5.595, 3.338, 7.533], [3.419, 9.465, 0.972], [3.759, 9.875, 3.611], [7.999, 2.943, 8.952], [2.068, 4.534, 2.477], [2.138, 9.005, 8.933], [8.985, 9.219, 2.499], [5.628, 0.088, 0.925], [9.516, 8.724, 8.105], [8.57, 4.936, 0.476], [10.051, 4.366, 3.896], [5.555, 10.737, 6.337], [9.099, 7.863, 0.107], [0.252, 1.699, 6.422], [1.242, 6.756, 7.908], [6.433, 2.807, 4.798], [5.386, 4.895, 1.985], [1.385, 4.984, 10.243], [1.571, 7.017, 4.795], [4.287, 7.724, 9.83], [6.939, 5.223, 6.044], [4.031, 5.494, 5.125], [0.971, 9.293, 6.538], [6.627, 2.62, 0.521], [3.635, 2.382, 5.655], [7.656, 5.942, 3.741], [7.908, 3.476, 2.734], [6.377, 5.539, 9.407], [9.05, 0.769, 9.68], [6.956, 9.42, 9.49], [1.353, 7.537, 0.36], [2.94, 0.111, 7.347], [5.246, 1.016, 9.15], [1.42, 4.668, 6.085], [9.044, 5.617, 8.622], [3.672, 5.79, 8.188], [3.584, 7.358, 2.587], [8.782, 3.476, 6.609]], "Si": [[10.701, 1.341, 4.85], [3.054, 8.892, 2.458], [2.356, 9.401, 7.354]], "Zn": [[9.79, 9.698, 6.431], [7.013, 9.65, 7.299], [8.886, 5.491, 2.341], [8.517, 2.916, 1.031], [2.802, 5.944, 3.638], [1.967, 10.052, 10.557], [0.085, 5.701, 4.952], [4.426, 4.133, 8.848], [5.569, 6.645, 2.802], [7.062, 1.401, 9.735], [1.844, 2.893, 6.519], [10.136, 6.906, 7.615], [4.779, 1.696, 0.227], [0.397, 3.368, 2.721], [5.308, 7.005, 8.347], [6.071, 2.999, 2.768], [7.062, 8.994, 2.829], [3.03, 1.935, 3.928], [5.076, 3.976, 5.64], [3.712, 4.007, 1.676], [1.144, 5.767, 1.256], [4.774, 9.131, 5.287], [8.766, 10.523, 3.903], [10.613, 1.098, 0.208], [8.062, 6.493, 10.136], [7.004, 1.004, 5.362], [10.092, 4.505, 9.913], [1.099, 8.912, 4.639], [5.122, 0.293, 2.769], [6.433, 4.575, 0.369]]}}, "run_times": ["melt and quench on the learned potential PET-MAD-S 1.6 (with VASP's single points, to correct its pressure), 6 runs (99 to 102 atoms): 1,685 to 5,227 s each on 16 vCPUs (AMD EPYC, Intel Xeon).", "r²SCAN+rVV10 relaxation in VASP, 6 runs (99 to 102 atoms): 924 to 7,073 s each on 16 vCPUs (AMD EPYC, Intel Xeon).", "r²SCAN response to a field in VASP, 4 runs (99 to 102 atoms): 1,944 to 2,326 s each on 16 vCPUs (AMD EPYC).", "r²SCAN+rVV10 force constants in VASP, 4 runs (99 to 102 atoms): 1,090 to 2,326 s each on 16 vCPUs (AMD EPYC, Intel Xeon).", "r²SCAN+rVV10 elastic constants in VASP, 6 runs (99 to 102 atoms): 2,050 to 3,478 s each on 16 vCPUs (AMD EPYC, Intel Xeon).", "HSE06 levels in VASP, 4 runs (99 to 102 atoms): 217 to 319 s each on 16 vCPUs (AMD EPYC, Intel Xeon).", "r²SCAN optical spectrum in VASP, 4 runs (99 to 102 atoms): 1,742 to 2,259 s each on 16 vCPUs (AMD EPYC)."]}